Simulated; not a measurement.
{"formula": "CaPbMgCl6", "space_group": "P-31c", "property": "refractive index and optical absorption", "method": {"name": "r²SCAN with spin–orbit coupling, by independent particles, with the shift that would give HSE06's gap without the coupling, and without excitons, local fields or phonons", "program": "dft", "known_error": "In our tests it missed 15 measured gaps of compounds of Tl, Pb or Bi by 0.4 eV on average, mostly too low, and eight refractive indices were 4% too high."}, "notes": ["Each transition is smeared by 0.1 eV, which limits how well an onset is placed.", "In our tests on five halides of Tl or Pb, HSE06's gap with the coupling was 0.4 to 1.0 eV narrower than the measured one.", "The remaining notes are on the crystal's structure and ground state.", "Without spin–orbit coupling, the gap in r²SCAN+rVV10 of a halide of Tl or Pb is typically about 10% too narrow.", "With spin–orbit coupling a gap in r²SCAN+rVV10 is usually too narrow, so it needn't be nearer the real one than the gap without."], "values": {"refractive_index_at_long_wavelengths": 1.85, "electronic_permittivity": 3.41, "refractive_index_at_589_nm": 1.89, "refractive_index_at_589_nm_by_polarisation": {"across c": 1.9, "along c": 1.88}, "birefringence_at_long_wavelengths": 0.019, "birefringence_at_589_nm": 0.02, "abbe_number": 24, "onset_of_direct_absorption_at_1_per_μm_eV": 4.24, "onset_above_band_gap_eV": 0.04, "onset_of_direct_absorption_at_10_per_μm_eV": 4.49, "direct_absorption_at_589_nm_per_μm": 0, "efficiency_of_an_ideal_solar_cell_0.5_μm_thick_by_direct_absorption_percent": 0.0}, "structure": {"cell": {"a": 6.75, "c": 12.163}, "sites": [["Ca", "2c", "1/3", "2/3", 0.25], ["Pb", "2b", 0, 0, 0], ["Mg", "2d", "2/3", "1/3", 0.25], ["Cl", "12i", 0.0237, 0.3693, 0.6313]], "relaxed_in": "r²SCAN+rVV10", "starting_structure": "a calculated one from the Alexandria database"}, "ground_state": {"method": "r²SCAN+rVV10", "program": "dft", "energy_above_hull_meV_per_atom": 34, "magnetic_order": "none"}, "notes_on_the_results": {"notes": ["Every transition is moved up by 0.53 eV, which without the coupling would make the least direct gap 5.22 eV, as in HSE06. The coupling narrows r²SCAN's least direct gap by 1.01 eV, to 3.67 eV, which the shift makes 4.21 eV. It narrows r²SCAN's band gap by 1.02 eV, and the same change turns the 5.22 eV in HSE06 into 4.20 eV.", "The polarisations' onsets lie close together: their spread, from where one reaches 1 per μm to where all do, is 0.01 eV.", "Up to 11 eV, the mean ε₂, smoothed by 0.1 eV, has peaks of 2.5 at 4.8 eV, 3.4 at 6.1 eV and 3.9 at 7.4 eV.", "Without the coupling, by the same functional and shift, absorption would reach 1 per μm at 5.28 eV, which is 0.06 eV above its band gap of 5.22 eV; the spread between polarisations would be 0.15 eV; the index at 589 nm would be 1.87; the Abbe number would be 29.0; a film's efficiency would be 0.0%."]}, "run_times": {"this_property": ["r²SCAN single point, 2 runs (18 atoms): 11 s (32 k-points) and 17 s (108 k-points) on 4 vCPUs (Intel Xeon).", "r²SCAN single point with band energies (18 atoms, 32 k-points, bands at 24 k-points): 9 s on 16 vCPUs (Intel Xeon).", "r²SCAN single point with band energies (18 atoms, 32 k-points, bands at 15 k-points): 20 s on 4 vCPUs (Intel Xeon).", "HSE06 single point with band energies (18 atoms, 12 k-points, bands at 4 k-points): 36 s on 16 vCPUs (Intel Xeon).", "r²SCAN+SOC single point with band energies (18 atoms, 32 k-points, with a search for the band edges over many further k-points): 8 s on 16 vCPUs (AMD EPYC).", "r²SCAN+SOC single point with independent-particle optics (18 atoms, 75 k-points, 2,025-point k-mesh for the optics, 346 bands): 26 min on 16 vCPUs (Intel Xeon).", "r²SCAN single point with independent-particle optics (18 atoms, 75 k-points, 2,025-point k-mesh for the optics, 173 bands): 38 s on 16 vCPUs (AMD EPYC).", "r²SCAN single point with independent-particle optics (18 atoms, 48 k-points, 173 bands, k·p interpolation between the k-points): 76 s on 4 vCPUs (Intel Xeon).", "Together these used 7.4 vCPU-hours."]}}